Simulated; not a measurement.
{"formula": "NiIrZnIn", "space_group": "F-43m", "property": "orbital make-up of the electronic states", "method": {"name": "r²SCAN, with Löwdin's projections of the states", "program": "our DFT code", "known_error": "In our tests on 61 crystals, our DFT code and VASP agreed within 0.05 eV on a centre and 1 point on a share nine times in ten, but another choice of orbitals often changes a share by 10 to 60% of itself, and typically moves a centre by 0.1 eV, or by 0.3 for an early metal's d and 0.7 for a metal's p."}, "notes": ["Our DFT code projects the states on free atoms' orbitals, made orthogonal by Löwdin's method, and our own script averages over energy, so counts and shares are approximate.", "A shell's centre is the mean energy of the middle 80% of its filled states, over all its element's atoms, and its marks are the means around their 10% and 90% points. Its count includes its share of the bonds, so a formally empty shell has one too.", "In our tests against measurement (in arXiv:1505.05245 and arXiv:2007.11150), r²SCAN put the d states of Zn and Cd 1.6 to 3.2 eV too high.", "Energies are from the Fermi level, and states are counted down to −12 eV, or −17 for Zn 3d, In 5s and In 5p. A shell may have gaps between its marks, so its centre is a mean and needn't be a level. Weight in a distant band can pull a mark far out, and the centre too.", "Densities of states are of both spins, and are converged to about 5%, except beside narrow peaks and in dips. Those at the Fermi level are averaged over about 0.1 eV, so beside a steep edge they take in its tail.", "The rest of the states lies in shells that aren't named, such as most elements' outer s, or in no orbital, as between the atoms. Most metals' empty p shells aren't projected on, so their neighbours' counts and shares take in part of that weight.", "These states are calculated without spin–orbit coupling, which would split In 5p and Ir 5d."], "caution": "The crystal's structure or ground state is in some doubt; see the notes after the results.", "values": {"filled_shells": {"Ni 3d": {"electrons_per_atom": 9.0, "centre_eV": -1.83, "lower_mark_eV": -3.3, "upper_mark_eV": -1.0}, "Ir 5d": {"electrons_per_atom": 8.4, "centre_eV": -2.74, "lower_mark_eV": -5.2, "upper_mark_eV": -1.2}, "Zn 3d": {"electrons_per_atom": 10.0, "centre_eV": -7.45, "lower_mark_eV": -7.7, "upper_mark_eV": -6.8}, "In 5s": {"electrons_per_atom": 1.2, "centre_eV": -7.11, "lower_mark_eV": -9.5, "upper_mark_eV": -3.6}, "In 5p": {"electrons_per_atom": 2.6, "centre_eV": -4.35, "lower_mark_eV": -7.8, "upper_mark_eV": -1.5}}, "states_at_the_fermi_level_per_eV_per_atom": 0.41, "mean_states_per_eV_per_atom_in_ranges_from_the_fermi_level": {"−1.5 to 0 eV": 0.9, "−0.3 to 0 eV": 0.35, "0 to 0.3 eV": 0.47, "0 to 1.5 eV": 0.38}, "shares_at_the_fermi_level_percent": {"Ni 3d": 38, "Ir 5d": 29, "In 5p": 16, "In 5s": 2, "Zn 3d": 1, "the rest": 14}, "states_at_the_fermi_level_per_eV_per_atom_of_its_element": {"Ni 3d": 0.63, "Ir 5d": 0.49, "Zn 3d": 0.01, "In 5s": 0.038, "In 5p": 0.26}}, "structure": {"cell": {"a": 6.145}, "sites": [["Ni", "4a", 0, 0, 0], ["Ir", "4b", 0.5, 0.5, 0.5], ["Zn", "4c", 0.25, 0.25, 0.25], ["In", "4d", 0.75, 0.75, 0.75]], "relaxed_in": "r²SCAN", "starting_structure": "a calculated one from the Alexandria database"}, "ground_state": {"method": "r²SCAN", "program": "our DFT code", "energy_above_hull_meV_per_atom": 79, "magnetic_order": "ferromagnetic", "kind_of_order_is_decided_in_this_method": false}, "notes_on_the_results": {"notes": ["Within 1.5 eV of the Fermi level the density of states, per eV and atom and averaged over about 0.1 eV, is highest (2.61) at −1.35 eV. It stays above half of that from −2.43 to −1.12 eV, which reaches beyond those 1.5 eV. Within 1.5 eV of the Fermi level it is lowest (0.27) at the upper end of that range.", "The remaining notes are on the crystal's structure and ground state.", "The magnetic order is undecided, since the lowest states are too close to rank with confidence. DFT often gives a metal weak moments that the real one lacks, so this one's may not be real."]}, "run_times": {"this_property": ["Our DFT code, r²SCAN single point with density of states, 3 runs (4 atoms, 19×19×19 k-mesh for the density of states, spin-polarised): from 41 s (10×10×10 k-mesh) to 2.2 min (15×15×15 k-mesh) on 4 vCPUs, summing to 4.8 min."]}}